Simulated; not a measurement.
{"formula": "Ag4Au5Sn", "space_group": "P4/mmm", "property": "orbital make-up of the electronic states", "method": {"name": "r²SCAN, with Löwdin's projections of the states", "program": "our DFT code", "known_error": "In our tests on 61 crystals, our DFT code and VASP agreed within 0.05 eV on a centre and 1 point on a share nine times in ten, but another choice of orbitals often changes a share by 10 to 60% of itself, and typically moves a centre by 0.1 eV, or by 0.3 for an early metal's d and 0.7 for a metal's p."}, "notes": ["Our DFT code projects the states on free atoms' orbitals, made orthogonal by Löwdin's method, and our own script averages over energy, so counts and shares are approximate.", "A shell's centre is the mean energy of the middle 80% of its filled states, over all its element's atoms, and its marks are the means around their 10% and 90% points. Its count includes its share of the bonds, so a formally empty shell has one too.", "Energies are from the Fermi level, and states are counted down to −12 eV, or −17 for Sn 5s and Sn 5p. A shell may have gaps between its marks, so its centre is a mean and needn't be a level. Weight in a distant band can pull a mark far out, and the centre too.", "Densities of states are of both spins, and are converged to about 5%, except beside narrow peaks and in dips. Those at the Fermi level are averaged over about 0.1 eV, so beside a steep edge they take in its tail.", "These states are calculated without spin–orbit coupling, which would split Au 5d and Sn 5p."], "caution": "Some of these results are doubtful; see the notes after them.", "structure": {"cell": {"a": 3.552, "c": 14.538}, "sites": [["Ag", "2g", 0, 0, 0.098], ["Ag", "2g", 0, 0, 0.2934], ["Au", "1c", 0.5, 0.5, 0], ["Au", "2h", 0.5, 0.5, 0.195], ["Au", "2h", 0.5, 0.5, 0.3922], ["Sn", "1b", 0, 0, 0.5]], "relaxed_in": "r²SCAN", "starting_structure": "a calculated one from the Alexandria database"}, "values": {"filled_shells": {"Ag 4d": {"electrons_per_atom": 9.9, "centre_eV": -4.64, "lower_mark_eV": -6.1, "upper_mark_eV": -3.0}, "Au 5d": {"electrons_per_atom": 9.8, "centre_eV": -4.39, "lower_mark_eV": -6.1, "upper_mark_eV": -2.8}, "Sn 5s": {"electrons_per_atom": 1.7, "centre_eV": -6.87, "lower_mark_eV": -10.2, "upper_mark_eV": -1.2}, "Sn 5p": {"electrons_per_atom": 2.6, "centre_eV": -4.17, "lower_mark_eV": -7.6, "upper_mark_eV": -0.6}}, "states_at_the_fermi_level_per_eV_per_atom": 0.28, "mean_states_per_eV_per_atom_in_ranges_from_the_fermi_level": {"−1.5 to 0 eV": 0.27, "−0.3 to 0 eV": 0.28, "0 to 0.3 eV": 0.28, "0 to 1.5 eV": 0.27}, "shares_at_the_fermi_level_percent": {"Sn 5p": 15, "Au 5d": 13, "Ag 4d": 7, "Sn 5s": 4, "the rest": 62}, "states_at_the_fermi_level_per_eV_per_atom_of_its_element": {"Ag 4d": 0.047, "Au 5d": 0.071, "Sn 5s": 0.11, "Sn 5p": 0.41}}, "ground_state": {"method": "r²SCAN", "program": "our DFT code", "energy_above_hull_meV_per_atom": 58, "magnetic_order": "none"}, "notes_on_the_results": {"notes": ["Within 1.5 eV of the Fermi level the density of states, per eV and atom and averaged over about 0.1 eV, is highest (0.30) at the lower end of that range. Within 1.5 eV of the Fermi level it is lowest (0.24) at −0.70 eV.", "The rest of the states lies in shells that aren't named, such as most elements' outer s, or in no orbital, as between the atoms. At the Fermi level it is so large that the named shells are a poor description. Most metals' empty p shells aren't projected on, so their neighbours' counts and shares take in part of that weight."]}, "run_times": {"this_property": ["Our DFT code, r²SCAN single point with density of states (10 atoms, 300 k-points, 1,805-point k-mesh for the density of states): 17 s on 16 vCPUs (AMD EPYC)."]}}